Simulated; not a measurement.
{"formula": "HfTiTaNb", "space_group": "P4mm", "property": "electric field gradients and quadrupole couplings", "method": {"name": "r²SCAN", "program": "dft", "known_error": "In our tests on 74 crystals, none a known magnet or with a U, 83 quadrupole couplings lay typically 10% from the measured ones, but small ones can be far off, and in four salts with nearly degenerate d orbitals Fe's Mössbauer splittings were mostly 1.6 to 3 times too large."}, "notes": ["The gradients are for atoms at rest. Vzz is the tensor's principal value of largest size. A coupling is the size of eQVzz/h, for the isotope's tabulated quadrupole moment Q (Stone, IAEA, INDC(NDS)-0833, 2021).", "Spin–orbit coupling is left out, which can move the gradients at and beside Hf and Ta. In our tests it moved some heavy elements' by next to nothing, and Bi's in Bi₂Se₃ by over half.", "The gradients are those of the magnetic state, whose order, uneven filling of the orbitals or slight distortion can give a site a gradient or an asymmetry that the structure's symmetry forbids. Where it makes a site's atoms differ, the largest is given. An NQR line leaves out the hyperfine field of that order, which would split it."], "caution": "Some of these results are doubtful; see the notes after them.", "values": {"sites": {"Hf": {"Vzz_1e21_V_per_m2": -7.12, "asymmetry": 0.0, "isotope": "177Hf", "quadrupole_coupling_size_MHz": 580, "highest_NQR_line_MHz": 124}, "Ti": {"Vzz_1e21_V_per_m2": 0.42, "asymmetry": 0.0, "isotope": "49Ti", "quadrupole_coupling_size_MHz": 2.5, "highest_NQR_line_MHz": 0.536}, "Ta": {"Vzz_1e21_V_per_m2": 3.69, "asymmetry": 0.0, "isotope": "181Ta", "quadrupole_coupling_size_MHz": 283, "highest_NQR_line_MHz": 60.6}, "Nb": {"Vzz_1e21_V_per_m2": 5.22, "asymmetry": 0.0, "Vzz_axis": "along c", "isotope": "93Nb", "quadrupole_coupling_size_MHz": 40.4, "highest_NQR_line_MHz": 6.74}}}, "structure": {"cell": {"a": 3.342, "c": 6.82}, "sites": [["Hf", "1a", 0, 0, 0], ["Ti", "1b", 0.5, 0.5, 0.2802], ["Ta", "1b", 0.5, 0.5, 0.7283], ["Nb", "1a", 0, 0, 0.5032]], "relaxed_in": "r²SCAN", "starting_structure": "a calculated one from the Alexandria database"}, "ground_state": {"method": "r²SCAN", "program": "dft", "energy_above_hull_meV_per_atom": 67, "magnetic_order": "antiferromagnetic"}, "notes_on_the_results": {"notes": ["By Löwdin's projections, Nb's d orbitals hold 4.55 electrons, and dxy + dx²−y² − (dxz + dyz)/2 − dz² is +0.06, with z along the axis of Vzz. These counts move charge from anions to cations, so they compare only between sites with like neighbours, and to about 0.03 electron. A positive imbalance makes Vzz more positive, but uneven p orbitals, which aren't counted, often outweigh it.", "At Hf, Ti and Ta, a coarser mesh of k-points may change the gradient by up to a quarter, or by 0.04 × 10²¹ V/m² where it is small.", "The remaining notes are on the crystal's structure and ground state.", "Only some starts reach its moments, and DFT often gives such a metal moments that the real one lacks, so this one's may not be real."]}, "run_times": {"this_property": ["r²SCAN single point with electric field gradients, 2 runs (8 atoms, spin-polarised): 59 s (1,210 k-points) and 89 s (2,592 k-points) on 16 vCPUs (AMD EPYC).", "r²SCAN single point (8 atoms, 1,568 k-points, spin-polarised): 61 s on 16 vCPUs (AMD EPYC).", "Together these used 56 vCPU-minutes."]}}